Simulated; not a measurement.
{"formula": "Al2Si2O5(OH)4", "space_group": "Cc", "property": "surface energy and band edges", "of": {"face": "(0 0 1)", "terminations": ["3 H, with 3 O at 0.88 Å beneath it as cut", "2 O, with O at 0.17 Å beneath it as cut"]}, "method": {"name": "r²SCAN+rVV10 on a slab", "program": "dft"}, "notes": ["The cut breaks only hydrogen bonds, 13.1 H···O (1.93 to 2.18 Å) per nm², for the two new faces together.", "The slab's two sides differ, so its energy and stress are their means, and any pair of numbers is in the order of the terminations.", "The slab is bare and stoichiometric. A learned potential (PET-OMat) chose its cut.", "The remaining notes are on the crystal's structure and ground state.", "The gap in r²SCAN+rVV10 is typically 20 to 30% too narrow, by our tests."], "caution": "Some of these results are doubtful; see the notes after them.", "values": {"mean_surface_energy_J_per_m2": null, "ionisation_energy_eV": null, "electron_affinity_eV": null}, "structure": {"cell": {"a": 5.14, "b": 8.928, "c": 14.252, "beta": 96.56}, "sites": [["Al", "4a", 0, 0.0846, 0], ["Al", "4a", 0.0053, 0.2503, 0.499], ["H", "4a", 0.1226, 0.2459, 0.8694], ["H", "4a", 0.1421, 0.0803, 0.3716], ["H", "4a", 0.1085, 0.4427, 0.3748], ["H", "4a", 0.4311, 0.1784, 0.574], ["Si", "4a", 0.4069, 0.1009, 0.1923], ["Si", "4a", 0.4194, 0.4296, 0.1932], ["O", "4a", 0.099, 0.0817, 0.4356], ["O", "4a", 0.1523, 0.4939, 0.2282], ["O", "4a", 0.1602, 0.0327, 0.2406], ["O", "4a", 0.173, 0.3913, 0.4317], ["O", "4a", 0.1742, 0.2262, 0.9353], ["O", "4a", 0.3374, 0.2719, 0.5755], ["O", "4a", 0.3422, 0.1108, 0.0799], ["O", "4a", 0.4114, 0.4209, 0.0805], ["O", "4a", 0.4651, 0.2642, 0.2402]], "relaxed_in": "r²SCAN+rVV10", "starting_structure": "a measured one from the Crystallography Open Database", "slab": {"atoms": 68, "thickness_A": 28.3, "surface_cell": {"a": 5.14, "b": 5.15, "gamma": 60.1}}}, "ground_state": {"method": "r²SCAN+rVV10", "program": "dft", "energy_above_hull_meV_per_atom": 10, "magnetic_order": "none"}, "notes_on_the_results": {"notes": ["Those differ slightly, which adds to the error of any difference between the runs, and can by itself fail a check.", "As cut, the slab has an electric field inside, from a polar cut or from charge that passes between its sides, and it wasn't relaxed. Another termination of this face needn't have one. Such a field tilts a slab's levels, and makes its energy depend on its thickness. So its figures are unreliable, and none is given as a value."], "on_the_method": {"known_error": "None applies, since it gives no value."}}, "run_times": {"this_property": ["The learned potential PET-OMat, first guess at the structure, which DFT may not use (34 atoms): 25 s on 4 vCPUs (Intel Xeon).", "The learned potential PET-OMat, screening and relaxations of candidate slabs, 3 runs: from 4.5 min (at most 128 atoms, 1 face) to 18 min (at most 200 atoms, 9 faces) on 16 vCPUs (AMD EPYC), summing to 33 min.", "r²SCAN+rVV10 single point, 2 runs (68 atoms, cell with vacuum): 3.0 min (16 k-points) and 8.7 min (121 k-points) on 16 vCPUs (Intel Xeon).", "r²SCAN+rVV10 single point, 6 runs: from 9 s (34 atoms, 32 k-points) to 89 s (34 atoms, 605 k-points) on 16 vCPUs (Intel Xeon), summing to 4.2 min.", "r²SCAN+rVV10 relaxation in a fixed cell, 2 runs (8 k-points, cell with vacuum): 2.2 min (102 atoms, 7 steps) and 2.6 min (170 atoms, 9 steps) on 16 vCPUs (Intel Xeon).", "r²SCAN+rVV10 single point with band energies, 3 runs: from 4 s (34 atoms, 30 k-points, bands at 1 k-point) to 2.3 min (170 atoms, 8 k-points, bands at 22 k-points, cell with vacuum) on 16 vCPUs, summing to 2.6 min.", "HSE06 single point with band energies (34 atoms, 30 k-points, bands at 2 k-points): 79 s on 16 vCPUs (Intel Xeon).", "HSE06 single point (102 atoms, 3 k-points, cell with vacuum): 2.5 min on 16 vCPUs (Intel Xeon).", "Together these used 16 vCPU-hours.", "These runs were for 2 cuts of its faces together."]}}